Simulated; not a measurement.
{"material": "amorphous La₀.₈Si₀.₂O₁.₆ on monolayer WS₂", "family": "amorphous insulators on monolayer channels", "design": {"channel": "WS2", "host": "La", "guest": "Si", "share": 0.2, "nitrogen": 0}, "what": "one periodic stack of amorphous La₀.₈Si₀.₂O₁.₆ and monolayer WS₂, with two interfaces", "formula": "La32W12H8O68S24Si8", "method": "A stack is periodic, with one perfect trigonal prismatic sheet of 12 formula units between the two faces of a film of the insulator. The film was melted and quenched alone by the learned potential PET-MAD, with every mass set to 25 u, and four hydrogens on each face, which extra anions balance (two H₂O in an oxide). Restraints kept it within 21 Å, the anions apart, and each hydrogen on an anion near its face. That potential, with D3's dispersion, laid the sheet on the film and set the stack's height. Then r²SCAN+rVV10 relaxed its atoms for up to about eight steps at Γ, and r²SCAN at one other k-point lined up the sheet and the film's middle by the potentials at their atoms. The insulator's edges are medians over 6 cells of the glass alone, which PET-MAD quenched and r²SCAN relaxed. They are from PBE0 with 1/ε∞ of exact exchange, in one snapshot of PET-MAD's zero-point and 300 K vibrations. The sheet is cut from the 2H crystal, as r²SCAN+rVV10 relaxes that. Its edges are the free sheet's in HSE06, each moved as spin–orbit coupling moves r²SCAN's. The code is our DFT code, but for the crystal, the spin–orbit shifts and the glass's ε∞, which are VASP's.", "check_against_measurements": {"summary": "This method failed its check, against 20 barriers for holes by photoemission on MoS₂ and WS₂ of one or more layers. A change of insulator was 1.31 eV off (root mean square), where 0.5 was allowed and predicting no change gives 1.28. The values were 1.0 eV off, and the worst, one each of TiO₂ and ZnO, 2.5 eV. Three changes of channel on silica were 0.95 eV off, against 0.57. Six conduction edges by internal photoemission were from 0.4 eV too low to 1.4 eV too high. These figures are from before hydrogen was tethered to the anions in the melt. The channel's gap, which the barrier for electrons subtracts, is unchecked, as are the density, the permittivity and the bonds.", "properties": {}}, "caveats": ["The barriers rest on the dipoles of the film's faces, which the potential and the assumed amount of hydrogen set, and the standard errors leave that out. The potential feels no long-range field, and nothing keeps a film unpolarised. So a stack's barriers are for the film's middle, between faces whose own can differ by 2 eV. An insulator that is grown on a sheet may meet it quite differently, and its screening of the sheet's gap isn't included.", "A stack has a gap if r²SCAN gives it over 0.3 eV at its one k-point. The others are averaged in, and the mean is unsound if they are the majority.", "By our own rule, a cell is partly crystallised if its cations' strongest Bragg peak is over half a perfect crystal's. Glassy ones have 0.15 to 0.4 of it, and some lie between.", "The hybrid's gaps of these glasses can miss those of real films by about 2 eV either way. Silica's is 9.9 eV against a measured 8.9 (Afanas'ev and Stesmans, 2000).", "The quick quench leaves defects in some films, such as molecules of water, or silicon with under four anions."], "this_stack": {"electron_barrier_ev": 3.159, "hole_barrier_ev": 0.585, "r2scan_gap_at_one_k_point_ev": 1.685}, "mean_of_all_stacks": {"electron_barrier_ev": 3.402, "hole_barrier_ev": 0.341, "percent_with_a_gap": 100.0}, "partly_crystallised": false, "strongest_bragg_peak_of_the_cations": 0.28, "closest_pair_across_without_hydrogen": {"atoms": "S–O", "angstrom": 2.9}, "hydrogens_on_no_anion": 0, "oxygens_with_two_or_more_hydrogens": 0, "silicons_with_under_four_anions": 0, "quench_ps": 15.3, "structure_from_learned_potential": {"lattice_angstrom": [[10.97, 0.0, 0.0], [-5.485, 9.5, 0.0], [0.0, 0.0, 25.803]], "sites_fractional": [["W", 0.1628, 0.644, 0.0623], ["S", 0.8306, 0.3119, 0.9996], ["S", 0.8313, 0.3116, 0.1194], ["W", 0.3298, 0.9786, 0.0616], ["S", 0.9992, 0.646, 0.0004], ["S", 0.995, 0.6444, 0.1212], ["W", 0.1633, 0.1449, 0.0604], ["S", 0.8302, 0.8111, 0.9994], ["S", 0.8304, 0.812, 0.1208], ["W", 0.3313, 0.4785, 0.0616], ["S", 0.9972, 0.1448, 0.9996], ["S", 0.9962, 0.1451, 0.1207], ["W", 0.4987, 0.8118, 0.0625], ["S", 0.1664, 0.48, 0.0014], ["S", 0.1623, 0.4765, 0.1218], ["W", 0.4972, 0.3119, 0.0606], ["S", 0.1641, 0.978, 0.0], ["S", 0.1628, 0.9788, 0.1212], ["W", 0.6639, 0.6452, 0.0606], ["S", 0.3306, 0.3124, 0.0001], ["S", 0.3301, 0.3105, 0.1213], ["W", 0.8296, 0.978, 0.0602], ["S", 0.4963, 0.6458, 0.0007], ["S", 0.4984, 0.6444, 0.1221], ["W", 0.6633, 0.1438, 0.0603], ["S", 0.3313, 0.81, 0.0039], ["S", 0.3298, 0.8121, 0.1227], ["W", 0.8305, 0.4787, 0.0601], ["S", 0.4959, 0.1437, 0.0007], ["S", 0.4979, 0.1461, 0.1212], ["W", 0.9969, 0.8119, 0.0604], ["S", 0.6638, 0.4786, 0.0], ["S", 0.664, 0.4783, 0.1211], ["W", 0.9975, 0.3113, 0.06], ["S", 0.6616, 0.9764, 0.0002], ["S", 0.6657, 0.9803, 0.1217], ["O", 0.9121, 0.084, 0.3265], ["La", 0.2053, 0.9331, 0.8254], ["O", 0.2473, 0.5211, 0.4183], ["O", 0.4559, 0.0469, 0.4497], ["O", 0.5388, 0.5567, 0.4676], ["O", 0.6197, 0.7016, 0.7571], ["O", 0.497, 0.8627, 0.7083], ["O", 0.7986, 0.0285, 0.8156], ["La", 0.7368, 0.8044, 0.3431], ["O", 0.5172, 0.6163, 0.6248], ["La", 0.7179, 0.8476, 0.4827], ["La", 0.4525, 0.4631, 0.3851], ["Si", 0.8068, 0.1731, 0.7985], ["O", 0.9455, 0.9668, 0.5183], ["O", 0.6887, 0.5578, 0.3619], ["La", 0.7487, 0.9356, 0.7157], ["Si", 0.5739, 0.2223, 0.8273], ["O", 0.8524, 0.5251, 0.5322], ["O", 0.3837, 0.2285, 0.5023], ["O", 0.9339, 0.9097, 0.7446], ["O", 0.6794, 0.9173, 0.4034], ["O", 0.5416, 0.9257, 0.5351], ["O", 0.195, 0.0196, 0.3908], ["O", 0.3845, 0.591, 0.8412], ["Si", 0.4971, 0.1971, 0.4753], ["O", 0.2466, 0.627, 0.5589], ["O", 0.014, 0.6358, 0.3186], ["O", 0.5557, 0.3016, 0.426], ["O", 0.9585, 0.3112, 0.7849], ["O", 0.5714, 0.3386, 0.7888], ["La", 0.5391, 0.4462, 0.6992], ["La", 0.4778, 0.084, 0.7141], ["O", 0.3462, 0.4189, 0.7503], ["O", 0.6384, 0.5799, 0.8734], ["O", 0.4208, 0.0049, 0.6279], ["O", 0.8516, 0.7834, 0.427], ["La", 0.3132, 0.8204, 0.4822], ["O", 0.0081, 0.427, 0.6044], ["Si", 0.1436, 0.5854, 0.612], ["O", 0.0496, 0.3773, 0.3517], ["O", 0.2115, 0.2759, 0.3856], ["Si", 0.1322, 0.3625, 0.4012], ["O", 0.1223, 0.2279, 0.2417], ["O", 0.7128, 0.6896, 0.5515], ["O", 0.8543, 0.3932, 0.4362], ["La", 0.41, 0.462, 0.5455], ["O", 0.1413, 0.5077, 0.2512], ["O", 0.7402, 0.1536, 0.5926], ["O", 0.3566, 0.2149, 0.6842], ["La", 0.9493, 0.5331, 0.8172], ["La", 0.9885, 0.7801, 0.5518], ["O", 0.9781, 0.8519, 0.3115], ["O", 0.077, 0.6791, 0.4705], ["O", 0.2204, 0.9507, 0.7353], ["La", 0.1437, 0.1115, 0.4711], ["O", 0.504, 0.3654, 0.5964], ["O", 0.96, 0.5577, 0.7293], ["O", 0.3097, 0.8938, 0.8992], ["O", 0.7699, 0.6462, 0.6468], ["La", 0.3056, 0.1134, 0.5972], ["La", 0.0547, 0.7788, 0.392], ["O", 0.2082, 0.9425, 0.5182], ["O", 0.4773, 0.6462, 0.3333], ["La", 0.2559, 0.6307, 0.3303], ["La", 0.4366, 0.0783, 0.3609], ["La", 0.7162, 0.3794, 0.5973], ["O", 0.183, 0.2498, 0.5539], ["La", 0.9054, 0.3408, 0.6957], ["O", 0.0324, 0.2693, 0.4484], ["O", 0.78, 0.1081, 0.4955], ["O", 0.6046, 0.2044, 0.5223], ["O", 0.0633, 0.9623, 0.621], ["O", 0.5278, 0.2628, 0.8836], ["O", 0.0417, 0.4853, 0.8938], ["La", 0.9593, 0.1073, 0.5938], ["O", 0.6753, 0.3266, 0.6819], ["La", 0.2769, 0.6635, 0.8942], ["O", 0.2927, 0.8216, 0.3793], ["La", 0.4541, 0.8161, 0.6223], ["La", 0.9443, 0.2772, 0.2701], ["Si", 0.6643, 0.0924, 0.5373], ["O", 0.2425, 0.6059, 0.6619], ["O", 0.8118, 0.6273, 0.255], ["La", 0.7506, 0.5299, 0.4513], ["O", 0.1997, 0.6922, 0.8155], ["La", 0.0074, 0.4491, 0.5008], ["O", 0.2235, 0.1587, 0.8186], ["La", 0.801, 0.1695, 0.4001], ["La", 0.0155, 0.7799, 0.6954], ["O", 0.0884, 0.6987, 0.6154], ["La", 0.1354, 0.1067, 0.3153], ["La", 0.4045, 0.3922, 0.8374], ["O", 0.6784, 0.205, 0.333], ["O", 0.1014, 0.7876, 0.2359], ["O", 0.4229, 0.2561, 0.3181], ["O", 0.7322, 0.2429, 0.836], ["La", 0.6718, 0.4038, 0.2959], ["Si", 0.9673, 0.7181, 0.2772], ["O", 0.966, 0.1581, 0.681], ["O", 0.7294, 0.8712, 0.6236], ["O", 0.7229, 0.1376, 0.7423], ["La", 0.1553, 0.1537, 0.7344], ["Si", 0.6871, 0.7068, 0.6125], ["O", 0.4649, 0.0666, 0.8082], ["O", 0.9611, 0.7472, 0.8301], ["O", 0.7882, 0.3405, 0.233], ["La", 0.361, 0.6445, 0.755], ["La", 0.7805, 0.7908, 0.8252], ["H", 0.1892, 0.2896, 0.2164], ["H", 0.8106, 0.3932, 0.2012], ["H", 0.1206, 0.5666, 0.2294], ["H", 0.0837, 0.8037, 0.2007], ["H", 0.6681, 0.5508, 0.9038], ["H", 0.3532, 0.9589, 0.9273], ["H", 0.5297, 0.2175, 0.9154], ["H", 0.9844, 0.4111, 0.9178]]}, "structure_after_r2scan": {"lattice_angstrom": [[10.97, 0.0, 0.0], [-5.485, 9.5, 0.0], [0.0, 0.0, 25.803]], "sites_fractional": [["W", 0.2135, 0.6297, 0.0634], ["S", 0.8796, 0.2956, 0.0018], ["S", 0.8817, 0.2965, 0.1234], ["W", 0.38, 0.9635, 0.0634], ["S", 0.0475, 0.6319, 0.0024], ["S", 0.0458, 0.6284, 0.1238], ["W", 0.2133, 0.1307, 0.0632], ["S", 0.8812, 0.797, 0.0018], ["S", 0.8795, 0.7967, 0.1238], ["W", 0.3813, 0.464, 0.063], ["S", 0.0472, 0.1294, 0.0016], ["S", 0.0461, 0.1297, 0.1237], ["W", 0.5477, 0.7961, 0.0639], ["S", 0.2143, 0.4633, 0.0022], ["S", 0.2134, 0.4622, 0.1237], ["W", 0.5471, 0.2969, 0.0626], ["S", 0.2134, 0.9644, 0.0028], ["S", 0.214, 0.9647, 0.1241], ["W", 0.7139, 0.6303, 0.0625], ["S", 0.3798, 0.297, 0.002], ["S", 0.3811, 0.2974, 0.1239], ["W", 0.8807, 0.9634, 0.0627], ["S", 0.5472, 0.6308, 0.002], ["S", 0.548, 0.6292, 0.1243], ["W", 0.714, 0.1299, 0.063], ["S", 0.3824, 0.7971, 0.0036], ["S", 0.3799, 0.7963, 0.1245], ["W", 0.8804, 0.4629, 0.0624], ["S", 0.5465, 0.1289, 0.0022], ["S", 0.5477, 0.1311, 0.1238], ["W", 0.0471, 0.7973, 0.0633], ["S", 0.714, 0.4635, 0.0014], ["S", 0.7135, 0.464, 0.1229], ["W", 0.0467, 0.2959, 0.0624], ["S", 0.7131, 0.9624, 0.0023], ["S", 0.715, 0.964, 0.1242], ["O", 0.8911, 0.0909, 0.3242], ["La", 0.2008, 0.9379, 0.8277], ["O", 0.2305, 0.5259, 0.4198], ["O", 0.4285, 0.0479, 0.4468], ["O", 0.529, 0.5645, 0.4659], ["O", 0.6056, 0.7233, 0.7631], ["O", 0.4817, 0.8692, 0.7078], ["O", 0.8005, 0.0452, 0.8196], ["La", 0.7177, 0.8084, 0.3409], ["O", 0.4986, 0.6193, 0.6266], ["La", 0.7, 0.849, 0.4807], ["La", 0.4363, 0.466, 0.3854], ["Si", 0.7995, 0.1851, 0.8025], ["O", 0.9276, 0.9733, 0.5189], ["O", 0.6719, 0.5635, 0.3582], ["La", 0.7343, 0.9481, 0.7167], ["Si", 0.5568, 0.2084, 0.8294], ["O", 0.8325, 0.5294, 0.5306], ["O", 0.3687, 0.2386, 0.4987], ["O", 0.9165, 0.913, 0.7473], ["O", 0.6598, 0.9186, 0.4004], ["O", 0.517, 0.922, 0.533], ["O", 0.1772, 0.0263, 0.3868], ["O", 0.3704, 0.5855, 0.8467], ["Si", 0.4783, 0.2007, 0.4722], ["O", 0.223, 0.6329, 0.5594], ["O", 0.9846, 0.6326, 0.3148], ["O", 0.5432, 0.3047, 0.4227], ["O", 0.9458, 0.3307, 0.7908], ["O", 0.5527, 0.3151, 0.787], ["La", 0.5264, 0.4457, 0.6922], ["La", 0.4637, 0.0886, 0.7152], ["O", 0.3425, 0.4279, 0.7495], ["O", 0.6679, 0.5665, 0.8603], ["O", 0.4065, 0.0102, 0.6285], ["O", 0.8373, 0.7918, 0.4242], ["La", 0.29, 0.8224, 0.4813], ["O", 0.9841, 0.428, 0.6044], ["Si", 0.1201, 0.5873, 0.6125], ["O", 0.0335, 0.3857, 0.3519], ["O", 0.1944, 0.2825, 0.3843], ["Si", 0.115, 0.3681, 0.4014], ["O", 0.102, 0.2474, 0.2415], ["O", 0.691, 0.6983, 0.5527], ["O", 0.8369, 0.3923, 0.4363], ["La", 0.402, 0.4684, 0.5449], ["O", 0.1225, 0.516, 0.2481], ["O", 0.7239, 0.1515, 0.5871], ["O", 0.3426, 0.2165, 0.6826], ["La", 0.9097, 0.5418, 0.8231], ["La", 0.9656, 0.7851, 0.5529], ["O", 0.961, 0.8584, 0.3051], ["O", 0.0534, 0.6818, 0.4668], ["O", 0.207, 0.9589, 0.7379], ["La", 0.1247, 0.1151, 0.4713], ["O", 0.4942, 0.3699, 0.5959], ["O", 0.9236, 0.5672, 0.7362], ["O", 0.2953, 0.8837, 0.9076], ["O", 0.7573, 0.6634, 0.6483], ["La", 0.2912, 0.1171, 0.5959], ["La", 0.0377, 0.7865, 0.3879], ["O", 0.1887, 0.9459, 0.5184], ["O", 0.4572, 0.6464, 0.3315], ["La", 0.2412, 0.6336, 0.3292], ["La", 0.4169, 0.0816, 0.3579], ["La", 0.7052, 0.37, 0.594], ["O", 0.169, 0.2576, 0.5528], ["La", 0.8982, 0.3587, 0.701], ["O", 0.013, 0.2715, 0.4476], ["O", 0.7528, 0.102, 0.4899], ["O", 0.5813, 0.2006, 0.5197], ["O", 0.0487, 0.9725, 0.6226], ["O", 0.5008, 0.2472, 0.8844], ["O", 1.0, 0.4752, 0.9011], ["La", 0.9464, 0.1183, 0.595], ["O", 0.6652, 0.3294, 0.6796], ["La", 0.2417, 0.6463, 0.8922], ["O", 0.2741, 0.8269, 0.3742], ["La", 0.4333, 0.8184, 0.6221], ["La", 0.9171, 0.2877, 0.2724], ["Si", 0.6418, 0.088, 0.5332], ["O", 0.2147, 0.6055, 0.6637], ["O", 0.7951, 0.6319, 0.2472], ["La", 0.7408, 0.5349, 0.4482], ["O", 0.1801, 0.6875, 0.8161], ["La", 0.9934, 0.4551, 0.4998], ["O", 0.2202, 0.1661, 0.8187], ["La", 0.7813, 0.1718, 0.3988], ["La", 0.0001, 0.7868, 0.6962], ["O", 0.0613, 0.6978, 0.6168], ["La", 0.1159, 0.1169, 0.3133], ["La", 0.4049, 0.3954, 0.8325], ["O", 0.6699, 0.2167, 0.3269], ["O", 0.0849, 0.7836, 0.2326], ["O", 0.4041, 0.2586, 0.3149], ["O", 0.717, 0.2404, 0.843], ["La", 0.6524, 0.4096, 0.2929], ["Si", 0.9471, 0.7209, 0.2731], ["O", 0.9528, 0.1699, 0.6834], ["O", 0.7064, 0.8797, 0.6251], ["O", 0.7142, 0.15, 0.7467], ["La", 0.1437, 0.1566, 0.7342], ["Si", 0.6685, 0.7167, 0.6139], ["O", 0.4561, 0.0484, 0.8125], ["O", 0.9631, 0.7694, 0.8387], ["O", 0.7767, 0.3586, 0.225], ["La", 0.3557, 0.6531, 0.757], ["La", 0.7799, 0.8101, 0.8253], ["H", 0.1688, 0.3348, 0.2252], ["H", 0.8215, 0.4479, 0.2071], ["H", 0.098, 0.5815, 0.2327], ["H", 0.0792, 0.8289, 0.2015], ["H", 0.68, 0.5471, 0.8959], ["H", 0.3906, 0.9589, 0.9126], ["H", 0.5198, 0.2137, 0.9162], ["H", 0.9613, 0.3756, 0.8959]]}, "definitions": "The barrier for holes is the channel's valence edge less the insulator's, and that for electrons is the insulator's conduction edge less the channel's. By our own rule, the glass's valence edge passes over one filled level for every 20 anions, which in oxides usually puts it 0.2 to 0.7 eV under the highest, and with nitrogen can put it further. Its conduction edge passes over up to as many empty levels that are spread over fewer than ten atoms.", "run_times": ["r²SCAN and HSE06 on the channel in our DFT code, 2 runs (3 to 12 atoms): 22 to 28 s each on 16 vCPUs (AMD EPYC, Intel Xeon).", "melt, quench and vibrations of the glass with PET-MAD, 6 runs (91 atoms): 763 to 1,144 s each on 4 vCPUs (Intel Xeon).", "r²SCAN relaxation of the glass in our DFT code, 6 runs (91 atoms): 180 to 575 s each on 16 vCPUs (AMD EPYC, Intel Xeon).", "levels of the glass in our DFT code, once with HSE06 and twice with dielectric-dependent PBE0, 6 runs (91 atoms): 192 to 446 s each on 16 vCPUs (AMD EPYC, Intel Xeon).", "melt and quench of the film with PET-MAD, 16 runs (116 atoms): 871 to 2,004 s each on 4 vCPUs (AMD EPYC, Intel Xeon).", "relaxation of the sheet on the film with PET-MAD and D3, 16 runs (152 atoms): 375 to 626 s each on 4 vCPUs (AMD EPYC).", "r²SCAN+rVV10 relaxation of the stack in our DFT code, 16 runs (152 atoms): 110 to 312 s each on 16 vCPUs (AMD EPYC, Intel Xeon)."]}